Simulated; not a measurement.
{"title": "the first reaction of F• near the Si–Si dimer bond of (*Si)₂(*SiI)SiI, on Si(100)-(2×1), with one I on each dimer atom", "sort": "an etchant's first reaction at a bond", "process": "chemical etching, by neutral molecules or atoms in a vacuum, with no ions, light or solvent", "equation": "the surface + F(g) → F (on its neighbour Si52), with none of the surface's bonds parted", "notation": "A star marks an atom that is bound to the rest of the solid, a dot a dangling bond, and (g) one molecule or atom in the gas.", "surface": "Si(100)-(2×1), with one I on each dimer atom. It was made from the H-ended face, with I in place of each H.", "molecules": ["F, fluorine atom"], "method": {"slab": "The slab was cut from the bulk crystal, with 7 atomic layers and an H-capped back. The lowest 2 layers and their H are held. For this record DFT relaxed all but the 32 held atoms of the slab's 80 (Si₅₆H₁₆I₈), in a periodic cell of 10.87 by 10.87 Å at 90° (1.18 nm²) that is 27.5 Å high.", "dft": "Plane-wave PAW DFT, with a cutoff of 570 eV (around which the plane waves fade out), a 2×2 mesh of k-points shifted from Γ by 0.5 and 0.5 of a step, Gaussian smearing of 0.01 eV and a dipole correction. Each gas is one molecule in a box, at the same cutoff. Structures were converged on r²SCAN+rVV10's own forces, to 0.03 eV/Å unless a doubt says otherwise, by our optimiser, in which a learned potential only chooses the next point. Each energy is then a single point with a search for lower electronic states, magnetic ones included. The values in HSE06-D3(BJ), rev-vdW-DF2 and RPBE are such single points on r²SCAN+rVV10's structures, and not those methods' own minima or saddles. RPBE has no dispersion term, so can put a state that dispersion binds, as it does a large adsorbed molecule, far too high.", "search": "Paths were searched with the potential PET-MAD (PET-MAD-S 1.6, learned from r²SCAN without spin), with D3(BJ) added. From 2 choices of reacting atoms it relaxed 99 poses with the bonds half made, tried to climb from 10 of them to saddles, and drove the bonds from 10 other starts, and found 4 paths, repeats included. The choices were of these sorts: at the reacting atom; at its neighbour. 5 of the lowest paths were then tried in DFT. The record gives one that runs downhill from the gas if there is one, and otherwise the lowest, preferring those without side reactions. Each saddle has a negative curvature in DFT, and was followed down on both sides. A lower path, or another reaction altogether, may exist. Any barrier between the gas and the path's start wasn't searched for in DFT. Beside those counts, a second search from 26 new starts, with another learned potential, offered DFT two further paths. Paths that begin after some other reaction were refused.", "zero_point_terms": "They are harmonic, from the vibrations of 7 atoms at and around the reacting bonds, with all the others held.", "warnings": "The optimiser's points go through the program's interface for dynamics, which can warn of a trajectory's energy whenever the search jumps to an unrelated structure. A real change of electronic state at a given structure shows against its single point, and is then listed as a doubt."}, "known_errors": ["For five abstractions of H from silanes and germane by H or Br atoms in the gas, whose measured activation energies are 0.03 to 0.22 eV, r²SCAN+rVV10 and HSE06-D3(BJ) gave no barrier, and CCSD(T) on r²SCAN+rVV10's paths was 67% too low, so all missed our mark. The highest step of one atom's removal didn't predict the measured activation energies of eight whole etches of Si and SiO₂, and missed our mark. Three of those, all by halogens or their atoms, had a stage for which no path to a stable product was found, and the other five were off by 0.8 eV on average (about 80%).", "In a random 44 steps with a whole barrier, a harder search from another seed moved that by a mean 0.04 eV (3%), and lowered no highest saddle by over 0.05 eV, but in two it found only a barrier 0.3 or 0.5 eV (5 or 48%) higher. Of eight with a partial or stray path, it lowered one by 1.05 eV (75% of those barriers' mean). Of 11 with no barrier, it gave a saddle in one. ", "Energies are electronic ones, extrapolated to no smearing, with no zero-point, thermal or entropy terms and no spin–orbit coupling. They hold for this slab and coverage, and the slab's size wasn't varied for this case.", "Only this bond was searched, so the etchant may react more easily at another. "], "doubts": ["Semilocal DFT spreads an unpaired electron too widely, which usually lowers a radical's barriers, and can remove them.", "This face is ideally flat, whereas an etched wafer is rougher.", "Some of these results are doubtful; see the notes after them."], "reacting_bonds": {"mechanism_searched": "A search for the cleavage of just this bond found no path from the whole etchant and surface. So this one asked only for the radical's binding to either of its atoms, and the equation tells what followed.", "how_the_search_began": "at its neighbour", "bonds_to_form": ["Si52–F81"]}, "outcome": "One saddle was found on the path. The etchant first binds elsewhere (Si51–F81), so the path starts from there.", "values": [{"quantity": "barrier, from where the etchant first binds", "definition": "The energy of the saddle less that of the path's start.", "eV": {"r²SCAN+rVV10": 0.46, "HSE06-D3(BJ)": 0.69, "rev-vdW-DF2": 0.29, "RPBE": 0.24}, "agreement": "The slab's 3 methods with dispersion span 0.40 eV, or 87% of r²SCAN+rVV10's value.", "zero_point_term_to_add_eV": {"r²SCAN+rVV10": -0.04}}, {"quantity": "saddle's energy from the gas, for a later part of the step", "definition": "The energy of the saddle less that of the reactants apart. It's negative where the saddle lies below the gas's level.", "eV": {"r²SCAN+rVV10": -2.53, "HSE06-D3(BJ)": -2.03, "rev-vdW-DF2": -2.94, "RPBE": -2.25}, "agreement": "The slab's 3 methods with dispersion agree on the sign, and span 0.91 eV, or 36% of r²SCAN+rVV10's value. RPBE, without dispersion, has the same sign as r²SCAN+rVV10.", "zero_point_term_to_add_eV": {"r²SCAN+rVV10": 0.02}}, {"quantity": "reverse barrier, for a part of the step", "definition": "The energy of the saddle less that of the path's end.", "eV": {"r²SCAN+rVV10": 0.42, "HSE06-D3(BJ)": 0.47, "rev-vdW-DF2": 0.33, "RPBE": 0.29}, "agreement": "The slab's 3 methods with dispersion span 0.14 eV, or 33% of r²SCAN+rVV10's value.", "zero_point_term_to_add_eV": {"r²SCAN+rVV10": -0.03}}, {"quantity": "reaction energy", "definition": "The energy of the path's end less that of the reactants apart. It's negative where the step releases energy. The product is the minimum in which this path ends, and may not be the lowest.", "eV": {"r²SCAN+rVV10": -2.95, "HSE06-D3(BJ)": -2.5, "rev-vdW-DF2": -3.27, "RPBE": -2.55}, "agreement": "The slab's 3 methods with dispersion agree on the sign, and span 0.77 eV, or 26% of r²SCAN+rVV10's value. RPBE, without dispersion, has the same sign as r²SCAN+rVV10.", "zero_point_term_to_add_eV": {"r²SCAN+rVV10": 0.04}}], "notes": ["HSE06-D3(BJ)'s values are less sure, since the program warned of the path's end (dispersion reference change)."], "states": {"about": "All of these are r²SCAN+rVV10's, unless a key names another method. An atom's number is its place in the cell, and a bonded neighbour is any atom within about 1.3 times the sum of the covalent radii, which at a saddle can be a mere contact. Energies count from the surface before the step, with any arriving gas far away. An imaginary wavenumber is from DFT's curvature along a direction that the optimiser's model gave, so its size is a lower limit. Bader's charges are left out where their basins were doubtful, and on a slab with covalent bonds between like atoms, where their signs can mislead. Löwdin's are on another scale, and are too positive by the electrons that their orbitals miss, as their mean shows. Atoms' moments are Hirshfeld's. A slab's gap and edges are those of the whole thin slab at its k-points, surface states and underside included, so they aren't the material's own. Those points omit Γ, so they can overstate even the slab's gap, and serve only to compare states. The dipole is the whole cell's, and is positive where its positive end is on top.", "in_order": [{"state": "the surface before the step", "is": "a minimum", "bonded_neighbours_Å": {"Si52": "Si44 2.38, Si43 2.38, Si49 2.41, I76 2.46"}, "loewdin_charges_e": {"Si52": 0.17, "mean of all atoms": 0.04}, "gap_eV": {"r²SCAN+rVV10": 1.4, "HSE06-D3(BJ)": 1.84}, "band_edges_from_the_vacuum_eV": {"r²SCAN+rVV10": {"highest_filled": -5.54, "lowest_empty": -4.14}, "HSE06-D3(BJ)": {"highest_filled": -5.84, "lowest_empty": -4.0}}, "dipole_e_Å": -0.29}, {"state": "the arriving gas", "is": "an atom of F", "bonded_neighbours_Å": {"F81": "none"}, "loewdin_charges_e": {"F81": 0.0, "mean of all atoms": 0.0}, "moments_muB": {"molecule": 1.0, "F81": 1.0}}, {"state": "the path's start", "is": "a minimum", "energy_eV": -2.98, "lengths_Å": {"Si52–F81": 3.09}, "bonded_neighbours_Å": {"Si52": "Si44 2.36, Si43 2.39, Si49 2.41, I76 2.46", "F81": "Si51 1.64"}, "loewdin_charges_e": {"Si52": 0.19, "F81": -0.49, "mean of all atoms": 0.04}, "moments_muB": {"cell": 1.0, "Si46": 0.25, "I75": 0.2}, "gap_eV": {"r²SCAN+rVV10": 0.44, "HSE06-D3(BJ)": 0.76}, "dipole_e_Å": -0.32, "other_bonds_since_the_reactants": "Si46–I75 and Si51–F81 formed"}, {"state": "the saddle", "is": "a saddle", "energy_eV": -2.53, "lengths_Å": {"Si52–F81": 2.03}, "imaginary_wavenumber_per_cm": 258, "bonded_neighbours_Å": {"Si52": "F81 2.03, Si49 2.39, Si43 2.42, Si44 2.54, I76 2.47", "F81": "Si51 1.98, Si52 2.03"}, "loewdin_charges_e": {"Si52": 0.39, "F81": -0.5, "mean of all atoms": 0.04}, "gap_eV": {"r²SCAN+rVV10": 0.0, "HSE06-D3(BJ)": 0.0}, "dipole_e_Å": -0.36, "other_bonds_since_the_reactants": "Si51–F81 formed"}, {"state": "the path's end", "is": "a minimum", "energy_eV": -2.95, "lengths_Å": {"Si52–F81": 1.67}, "bonded_neighbours_Å": {"Si52": "F81 1.67, Si49 2.37, Si43 2.46, Si44 2.81, I76 2.48", "F81": "Si52 1.67"}, "loewdin_charges_e": {"Si52": 0.61, "F81": -0.5, "mean of all atoms": 0.04}, "gap_eV": {"r²SCAN+rVV10": 0.0, "HSE06-D3(BJ)": 0.0}, "dipole_e_Å": -0.36}]}, "structures": {"about": "Positions in Å of the reacting groups and the atoms that hold them, with the vacuum along +z. The minima and saddles are r²SCAN+rVV10's. The slab is periodic in its plane, so two bonded atoms may be printed a cell apart.", "the path's start": "Si43 4.09 1.47 13.71; Si44 6.72 4.14 13.68; Si49 3.17 4.94 14.91; Si51 2.42 0.71 15.15; Si52 4.94 3.30 14.99; I76 5.39 3.22 17.41; F81 2.89 1.54 16.47", "the saddle": "Si43 4.11 1.41 13.63; Si44 6.63 4.07 13.79; Si49 3.15 5.01 14.92; Si51 2.36 0.70 15.03; Si52 4.68 3.19 15.16; I76 5.47 3.32 17.50; F81 3.05 2.30 15.96", "the path's end": "Si43 4.08 1.45 13.73; Si44 6.62 4.05 13.79; Si49 3.14 5.10 14.93; Si51 2.27 0.42 14.84; Si52 4.48 3.20 15.40; I76 5.72 3.56 17.52; F81 3.20 2.58 16.26"}, "notes_on_the_results": {"doubts": ["The layer is crowded, with a I of the reacting atom 3.75 Å from another atom's, and the energies include that strain or its relief.", "A lower electronic state turned up at the path's start, and was relaxed there. The path itself was followed in a higher one.", "One of the potential's lowest adsorbed complexes reacted as DFT relaxed it, by this step or another, so there may be a way with no barrier.", "In the saddle and the path's end the total moment doesn't fit the number of electrons, since levels are partly filled over the k-points. That is no true spin state of one reacting site.", "By the path's start I75 has already moved by over 1 Å, with Si46–I75 formed. No saddle was located for that, and one may lie higher."]}, "run_times": ["r²SCAN+rVV10 relaxation, with the learned potential PET-MAD choosing the steps, 13 runs (80 to 81 atoms): 50 to 3,734 s each on 16 vCPUs (AMD EPYC, AMD EPYC 9755, Intel Xeon, Intel Xeon 6975P-C).", "r²SCAN+rVV10 single point, with a search for lower electronic states, 16 runs (80 to 81 atoms): 71 to 934 s each on 16 vCPUs (AMD EPYC, AMD EPYC 9755, Intel Xeon, Intel Xeon 6975P-C).", "search for the step's paths with the learned potential PET-MAD and D3(BJ), 2 runs (81 atoms): 1,322 to 3,373 s each on 16 vCPUs (AMD EPYC).", "starts for a second search with the learned potential PET-MAD and D3(BJ), 2 runs (81 atoms): 65 to 100 s each on 8 vCPUs (AMD EPYC, Intel Xeon).", "searches for saddles and their ends with a learned potential, and not DFT, 2 runs (81 atoms): 107 to 132 s each on one shared H100.", "search for the lowest product with the learned potential PET-MAD and D3(BJ) (81 atoms): 159 s on 16 vCPUs (AMD EPYC).", "r²SCAN+rVV10 relaxation of a molecule in the DFT code, with the learned potential PET-MAD choosing the steps (1 atoms): 19 s on 8 vCPUs (AMD EPYC).", "r²SCAN+rVV10 single point of a molecule in the DFT code, with a search for lower electronic states (1 atoms): 22 s on 8 vCPUs (AMD EPYC).", "rev-vdW-DF2 single point of a molecule in the DFT code, with a search for lower electronic states (1 atoms): 17 s on 8 vCPUs (AMD EPYC).", "RPBE single point of a molecule in the DFT code, with a search for lower electronic states (1 atoms): 8 s on 8 vCPUs (AMD EPYC).", "HSE06-D3(BJ) single point of a molecule in the DFT code, with a search for lower electronic states (1 atoms): 10 s on 8 vCPUs (AMD EPYC).", "rev-vdW-DF2 single point, with a search for lower electronic states, 4 runs (80 to 81 atoms): 104 to 378 s each on 16 vCPUs (AMD EPYC, AMD EPYC 9755, Intel Xeon).", "RPBE single point, with a search for lower electronic states, 4 runs (80 to 81 atoms): 47 to 144 s each on 16 vCPUs (AMD EPYC 9755, Intel Xeon, Intel Xeon 6975P-C).", "HSE06-D3(BJ) single point, with a search for lower electronic states, 4 runs (80 to 81 atoms): 16 to 25 s each on one H100.", "r²SCAN+rVV10 force constants by finite differences in the DFT code, 6 runs (80 to 81 atoms): 749 to 2,344 s each on 16 vCPUs (AMD EPYC 9755).", "r²SCAN+rVV10 force constants by finite differences in the DFT code (1 atoms): 24 s on 8 vCPUs (AMD EPYC).", "single points on a second search's paths with the learned potential PET-MAD and D3(BJ) (81 atoms): 54 s on 4 vCPUs (AMD EPYC).", "r²SCAN+rVV10 search for saddles and their ends in the DFT code, with the learned potential PET-MAD choosing the steps (81 atoms): 5,188 s on 16 vCPUs (Intel Xeon).", "rev-vdW-DF2 single points on 3 structures in the DFT code, with a search for lower electronic states (81 atoms): 357 s on 16 vCPUs (Intel Xeon).", "RPBE single points on 3 structures in the DFT code, with a search for lower electronic states (81 atoms): 263 s on 16 vCPUs (AMD EPYC).", "HSE06-D3(BJ) single points on 3 structures in the DFT code, with a search for lower electronic states (81 atoms): 47 s on one H100.", "search for open lines to the bond with the learned potential PET-MAD and D3(BJ) (81 atoms): 458 s on 16 vCPUs (Intel Xeon).", "r²SCAN+rVV10 search for a direct attack in the DFT code, with the learned potential PET-MAD choosing the steps, 8 runs (81 atoms): 745 to 2,114 s each on 16 vCPUs (AMD EPYC, Intel Xeon).", "search for an intact product with the learned potential PET-MAD and D3(BJ) (81 atoms): 270 s on 16 vCPUs (AMD EPYC)."]}